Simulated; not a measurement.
{"material": "amorphous SiO₂/largely crystalline HfO₂ with an oxide layer of 50% Mg and 50% Rb", "family": "dipole layers between amorphous silica and largely crystalline hafnia", "design": {"dopant": "Rb", "codopant": "Mg", "share": 50}, "added_cations_1e14_per_cm2": {"Mg": 3.63, "Rb": 3.63}, "method": "Learned potentials made this structure. NEP89 quenched the two films, and PET-MAD relaxed them, and then, with every mass set to 25 u, melted the middle of the stack at 5000 K, held it at 3200 K for 4.5 ps, cooled it to 1400 K in 9 ps and then to 100 K, and relaxed it. r²SCAN at 500 eV (PAW, Γ point, dipole correction) then relaxed it for up to 12 steps, towards 0.12 eV/Å. Atoms tagged 0 stayed where the potentials put them, and those tagged 2 moved as one body. The undoped stacks' and crystalline oxides' values were calculated beforehand in the DFT code, with the same PAW files. A threshold shift is the vacuum step of a blank, which is the same stack with a layer of HfO₂, less this stack's.", "check_against_measurements": "This method missed its check: for six elements, differences between mean shifts were 0.32 V off, where 0.25 was allowed and predicting no change gives 0.44. That supports a large change's direction, and not its size. The other quantities are unchecked. No measured shift was compared for Rb.", "limits": "There is no silicon channel, gate metal or fixed charge, and the layer was put at the interface by hand. The potentials have no explicit long-range electrostatics. PET-MAD's energies favour large dipoles more than r²SCAN's do, so it probably exaggerates differences between layers. The slab's free faces can set its gap. The melt's height is fixed by an assumed volume for each oxide, which the added thickness mostly repeats.", "note": "This is one small glass. Its step scatters from glass to glass by 0.6 to 1.2 V, depending on the layer, so only the mean of many is a prediction. A state's shares are as the DFT code divides it among the atoms, and another division would give other shares.", "zero_of_the_shifts": "The blank only adds HfO₂ to HfO₂, which should shift nothing, yet its vacuum step lies 0.26 ± 0.05 V from that of the stack with no layer, for an unknown cause. So the zero of these shifts is unsure by about that much, and those from the blank were mostly more negative than the measured ones.", "threshold_shift_of_all_cells_V": {"mean": -1.329, "standard_error": 0.092, "cells": 126, "mean_from_the_stack_with_no_layer": -1.071}, "r2SCAN": {"vacuum_step_hafnia_less_silica_eV": -2.194, "slab_gap_eV": 3.226, "highest_filled_state_shares": {"Si": 0.03, "O": 0.95, "Hf": 0.0, "Mg": 0.01, "Rb": 0.01}, "lowest_empty_state_shares": {"Si": 0.0, "O": 0.39, "Hf": 0.61, "Mg": 0.0, "Rb": 0.0}, "threshold_shift_V": 0.589, "largest_force_left_eV_per_angstrom": 0.11, "dopants": {"Mg": {"effective_coordination_number": 3.57, "oxygen_bond_angstrom": 1.972, "share_of_its_oxygens_on_Si": 0.67, "share_of_its_oxygens_on_Hf": 0.4}, "Rb": {"effective_coordination_number": 7.27, "oxygen_bond_angstrom": 2.983, "share_of_its_oxygens_on_Si": 0.65, "share_of_its_oxygens_on_Hf": 0.46}}, "Si_O_Si_bridges": 44, "oxygens_on_one_Si": 9, "O_O_bonds": 0}, "structure_from_the_learned_potentials": {"cell_angstrom": [10.5, 10.5, 29.0], "elements": "Si Si O O Si O O Si O Si Si Si O O O O Si Si O O O O Si O O O O O Si O Si O O O O O Si O Si O Si O O O O O O O O O Si O Si Si Si Si O Si O O O O O Si Si O O O O O O Si O Hf O Hf O O O O O O O O O Hf O Hf Hf O O O O O O Hf Hf O Hf Hf O O O O O O Hf Hf O Hf Hf Hf O O Hf O Hf O O Hf O Hf O O Hf Hf O Hf O O O O O O Hf O O O O Hf O Hf O O Mg Rb Mg O O Rb Rb Rb Mg O O O O Mg", "tags": "01100001000110100010110101011010010101101011100000010111000111101101010122212111112121121221121211112112222111212221222222221211222111221122111111111111111111", "positions_angstrom": [[4.136, 7.156, 6.543], [7.852, 0.037, 12.902], [7.685, 3.208, 11.53], [8.192, 3.64, 8.862], [0.783, 10.255, 6.195], [3.46, 0.611, 9.228], [5.888, 6.121, 8.762], [4.523, 6.235, 12.07], [10.328, 5.417, 8.14], [1.398, 2.364, 6.689], [1.23, 7.497, 6.114], [7.163, 7.426, 13.567], [8.859, 10.344, 11.701], [1.045, 3.868, 6.265], [1.062, 0.775, 10.308], [9.166, 0.664, 9.06], [3.33, 0.616, 7.62], [4.938, 7.411, 9.159], [5.903, 6.949, 12.642], [4.761, 0.127, 7.081], [4.51, 4.806, 11.252], [8.483, 6.564, 13.052], [5.347, 4.935, 7.74], [2.839, 2.806, 10.517], [4.253, 4.158, 8.649], [7.284, 9.042, 13.38], [7.31, 9.97, 7.296], [1.495, 6.335, 9.947], [1.732, 7.136, 11.304], [4.71, 5.647, 6.424], [8.726, 3.754, 10.4], [0.608, 2.029, 8.07], [0.932, 1.259, 5.56], [2.974, 0.513, 11.951], [3.703, 7.352, 8.102], [2.775, 6.415, 12.319], [5.804, 9.42, 7.365], [5.377, 2.526, 10.614], [9.78, 5.88, 12.371], [8.168, 1.87, 6.915], [10.433, 1.568, 9.455], [9.794, 10.191, 6.792], [8.414, 0.94, 14.121], [6.511, 0.884, 12.343], [0.707, 9.879, 13.115], [0.265, 6.257, 5.671], [1.03, 7.616, 7.744], [5.348, 8.243, 6.297], [2.071, 10.156, 7.214], [5.714, 8.797, 8.868], [7.937, 3.423, 7.288], [10.031, 2.784, 10.426], [8.584, 0.428, 7.539], [2.644, 1.178, 10.495], [4.241, 3.626, 10.202], [2.222, 9.675, 12.573], [6.418, 3.913, 7.111], [10.377, 4.962, 6.578], [2.784, 7.264, 5.687], [4.438, 7.26, 10.686], [2.042, 8.725, 11.223], [9.262, 5.169, 10.981], [6.624, 0.412, 16.432], [0.256, 6.779, 8.909], [6.308, 2.429, 11.955], [0.263, 7.188, 12.084], [2.973, 2.084, 6.991], [9.768, 7.758, 9.653], [0.846, 8.879, 5.344], [0.193, 4.902, 13.271], [8.918, 4.305, 6.333], [4.614, 3.94, 14.294], [3.529, 0.305, 23.592], [10.149, 7.303, 22.128], [6.015, 2.054, 21.828], [8.725, 5.645, 19.421], [6.013, 5.552, 21.835], [4.735, 7.276, 20.049], [5.301, 3.911, 15.806], [6.864, 2.533, 18.561], [4.539, 5.801, 17.913], [4.351, 5.449, 13.719], [0.764, 9.051, 21.836], [9.437, 6.254, 17.568], [0.762, 5.554, 21.841], [0.916, 9.189, 15.111], [2.339, 7.635, 19.214], [2.236, 2.054, 23.22], [5.973, 0.512, 18.18], [8.778, 3.802, 23.597], [8.738, 2.058, 21.632], [7.605, 8.456, 17.799], [9.978, 0.368, 19.983], [3.491, 2.06, 21.636], [7.488, 0.134, 19.478], [10.149, 3.803, 22.125], [3.216, 1.926, 19.468], [1.604, 5.334, 18.552], [0.747, 7.104, 17.998], [8.639, 1.927, 19.397], [6.014, 9.052, 21.833], [10.39, 9.051, 18.18], [9.417, 3.79, 19.849], [3.49, 9.051, 21.639], [3.527, 3.803, 23.594], [8.736, 5.552, 21.64], [2.235, 5.552, 23.225], [3.627, 9.098, 19.574], [9.504, 9.087, 15.482], [8.773, 8.982, 19.451], [2.235, 9.052, 23.223], [0.66, 0.551, 18.066], [8.778, 0.306, 23.587], [8.776, 7.303, 23.598], [7.484, 9.051, 23.221], [10.029, 7.203, 19.972], [10.152, 0.303, 22.12], [6.336, 3.802, 23.646], [3.486, 5.552, 21.638], [7.486, 2.054, 23.217], [3.526, 7.302, 23.593], [4.902, 0.304, 22.122], [6.339, 0.305, 23.646], [1.086, 3.801, 23.652], [3.241, 5.731, 19.466], [7.484, 5.552, 23.223], [6.978, 5.276, 18.338], [5.454, 3.87, 17.844], [1.089, 0.304, 23.646], [1.086, 7.305, 23.656], [6.336, 7.304, 23.649], [1.495, 2.301, 18.688], [4.68, 0.393, 20.035], [2.323, 0.002, 19.163], [4.898, 3.803, 22.121], [8.738, 9.049, 21.638], [4.273, 3.838, 19.718], [1.364, 0.212, 16.225], [0.764, 2.055, 21.833], [4.899, 7.301, 22.122], [4.997, 9.04, 18.101], [6.136, 7.23, 18.518], [7.47, 7.276, 19.973], [1.43, 7.557, 16.18], [8.465, 0.258, 15.915], [4.468, 0.769, 14.758], [9.994, 8.986, 11.133], [2.896, 9.096, 13.904], [4.436, 1.968, 17.852], [4.284, 7.504, 15.569], [0.227, 2.042, 13.098], [8.14, 4.08, 15.022], [2.17, 4.903, 13.527], [7.079, 7.032, 15.13], [9.343, 1.366, 17.567], [3.116, 3.336, 14.232], [5.7, 3.161, 13.302], [8.523, 7.626, 16.291]]}, "structure_after_r2SCAN": {"cell_angstrom": [10.5, 10.5, 29.0], "elements": "Si Si O O Si O O Si O Si Si Si O O O O Si Si O O O O Si O O O O O Si O Si O O O O O Si O Si O Si O O O O O O O O O Si O Si Si Si Si O Si O O O O O Si Si O O O O O O Si O Hf O Hf O O O O O O O O O Hf O Hf Hf O O O O O O Hf Hf O Hf Hf O O O O O O Hf Hf O Hf Hf Hf O O Hf O Hf O O Hf O Hf O O Hf Hf O Hf O O O O O O Hf O O O O Hf O Hf O O Mg Rb Mg O O Rb Rb Rb Mg O O O O Mg", "tags": "01100001000110100010110101011010010101101011100000010111000111101101010122212111112121121221121211112112222111212221222222221211222111221122111111111111111111", "positions_angstrom": [[4.136, 7.156, 6.543], [7.753, -0.035, 12.759], [7.679, 3.132, 11.488], [8.192, 3.64, 8.862], [0.783, 10.255, 6.195], [3.46, 0.611, 9.228], [5.888, 6.121, 8.762], [4.505, 6.172, 12.01], [10.328, 5.417, 8.14], [1.398, 2.364, 6.689], [1.23, 7.497, 6.114], [7.114, 7.378, 13.471], [8.766, 10.24, 11.583], [1.045, 3.868, 6.265], [1.052, 0.763, 10.294], [9.166, 0.664, 9.06], [3.33, 0.616, 7.62], [4.938, 7.411, 9.159], [5.916, 6.851, 12.518], [4.761, 0.127, 7.081], [4.528, 4.755, 11.204], [8.509, 6.604, 13.025], [5.347, 4.935, 7.74], [2.822, 2.8, 10.507], [4.253, 4.158, 8.649], [7.16, 9.002, 13.316], [7.31, 9.97, 7.296], [1.483, 6.248, 9.914], [1.753, 7.075, 11.239], [4.71, 5.647, 6.424], [8.726, 3.73, 10.389], [0.608, 2.029, 8.07], [0.932, 1.259, 5.56], [2.979, 0.471, 11.89], [3.703, 7.352, 8.102], [2.772, 6.358, 12.277], [5.804, 9.42, 7.365], [5.379, 2.482, 10.472], [9.774, 5.864, 12.347], [8.168, 1.87, 6.915], [10.429, 1.566, 9.446], [9.794, 10.191, 6.792], [8.321, 0.901, 13.953], [6.423, 0.789, 12.174], [0.66, 9.796, 12.852], [0.265, 6.257, 5.671], [1.03, 7.616, 7.744], [5.348, 8.243, 6.297], [2.071, 10.156, 7.214], [5.714, 8.797, 8.868], [7.937, 3.423, 7.288], [10.046, 2.783, 10.427], [8.584, 0.428, 7.539], [2.626, 1.182, 10.465], [4.23, 3.591, 10.162], [2.211, 9.609, 12.391], [6.418, 3.913, 7.111], [10.377, 4.962, 6.578], [2.784, 7.264, 5.687], [4.393, 7.229, 10.661], [2.07, 8.654, 11.06], [9.22, 5.154, 10.979], [6.499, 0.18, 16.148], [0.256, 6.779, 8.909], [6.284, 2.345, 11.815], [0.311, 7.135, 12.075], [2.973, 2.084, 6.991], [9.775, 7.734, 9.677], [0.846, 8.879, 5.344], [0.137, 4.86, 13.267], [8.918, 4.305, 6.333], [4.558, 3.834, 14.119], [3.395, 0.092, 23.254], [10.014, 7.09, 21.791], [5.881, 1.841, 21.491], [8.634, 5.431, 19.096], [5.878, 5.34, 21.498], [4.64, 7.071, 19.714], [5.271, 3.708, 15.601], [6.778, 2.323, 18.271], [4.45, 5.597, 17.604], [4.355, 5.379, 13.647], [0.629, 8.838, 21.498], [9.354, 6.037, 17.249], [0.627, 5.341, 21.504], [0.814, 8.986, 14.802], [2.239, 7.424, 18.872], [2.102, 1.841, 22.883], [5.871, 0.313, 17.893], [8.643, 3.589, 23.259], [8.604, 1.846, 21.295], [7.53, 8.285, 17.508], [9.885, 0.151, 19.65], [3.357, 1.847, 21.299], [7.393, -0.062, 19.18], [10.014, 3.59, 21.788], [3.098, 1.71, 19.133], [1.518, 5.118, 18.192], [0.665, 6.885, 17.655], [8.544, 1.72, 19.076], [5.879, 8.839, 21.495], [10.296, 8.831, 17.847], [9.328, 3.583, 19.537], [3.355, 8.838, 21.302], [3.392, 3.59, 23.257], [8.601, 5.339, 21.302], [2.1, 5.339, 22.887], [3.526, 8.882, 19.24], [9.41, 8.914, 15.178], [8.685, 8.783, 19.129], [2.1, 8.839, 22.886], [0.56, 0.342, 17.727], [8.643, 0.093, 23.249], [8.642, 7.09, 23.261], [7.35, 8.838, 22.883], [9.932, 6.991, 19.641], [10.018, 0.09, 21.782], [6.202, 3.589, 23.308], [3.352, 5.339, 21.301], [7.351, 1.841, 22.879], [3.392, 7.089, 23.256], [4.767, 0.091, 21.784], [6.204, 0.092, 23.309], [0.952, 3.588, 23.315], [3.139, 5.527, 19.126], [7.349, 5.339, 22.886], [6.897, 5.06, 18.045], [5.367, 3.664, 17.59], [0.954, 0.091, 23.309], [0.952, 7.092, 23.318], [6.201, 7.091, 23.311], [1.377, 2.089, 18.366], [4.561, 0.177, 19.712], [2.242, -0.216, 18.768], [4.764, 3.59, 21.783], [8.604, 8.836, 21.3], [4.152, 3.627, 19.415], [1.254, 0.024, 15.891], [0.63, 1.842, 21.495], [4.764, 7.088, 21.785], [4.915, 8.837, 17.795], [6.058, 7.023, 18.189], [7.372, 7.066, 19.648], [1.336, 7.325, 15.833], [8.345, 0.053, 15.662], [4.408, 0.674, 14.499], [10.028, 8.968, 11.127], [2.826, 8.987, 13.723], [4.336, 1.765, 17.547], [4.228, 7.489, 15.356], [0.225, 1.971, 13.119], [8.098, 3.83, 14.864], [2.109, 4.898, 13.514], [6.949, 6.925, 15.01], [9.239, 1.164, 17.248], [3.047, 3.272, 14.066], [5.627, 3.055, 13.136], [8.487, 7.449, 16.041]]}, "run_times": ["melt and quench of 2 cells with the learned potential PET-MAD, 64 runs (158 atoms): 4,064 to 5,571 s each on 4 vCPUs (AMD EPYC).", "r²SCAN relaxation, 126 runs (158 atoms): 115 to 1,168 s each on 16 vCPUs (AMD EPYC, Intel Xeon).", "HSE06 single point, 4 runs (158 atoms): 514 to 966 s each on 16 vCPUs (AMD EPYC, Intel Xeon)."]}